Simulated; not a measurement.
{"formula": "MoS2", "space_group": "P6_3/mmc", "property": "point defect", "of": {"defect": "S on Mo's site"}, "method": {"name": "HSE06 supercell at one k-point, with the atoms relaxed from where r²SCAN+rVV10 left them after a search in PBEsol, and corrected for its size, with r²SCAN+rVV10's changes of energy in a larger supercell of 114 atoms", "program": "VASP 6.6.1, with our DFT code for the band gap and the permittivities, and pydefect 0.10.1 for the correction", "known_error": "This sort of defect wasn't checked systematically, but donors' levels deeper than 0.1 eV were 0.3 eV from measured ones on average, and anion vacancies' 0.5 eV; those tests had no larger supercell and no relaxation in the hybrid."}, "notes": ["Charges from +2 to −2 were calculated, in a supercell of 54 atoms whose images lie 9.5 Å apart. There, at one mean-value k-point, away from Γ, VASP relaxed 20 defect structures with PBEsol, and then, with r²SCAN+rVV10, the best at each charge that the defect held. A relaxation stops, often at its first step in the second functional, once it is predicted to gain under 4 meV more in the first or 8 meV in the second, and that gain is counted. One that runs out of steps may have up to 50 meV left. The size correction (after Kumagai and Oba) uses a static permittivity of 5.6 to 14.8 by axis.", "Only the nearest neighbours are listed, so longer bonds may be left out."], "caution": "Some of these results are doubtful; see the notes after them.", "values": {"host_band_gap_eV": 1.35, "stable_charges": [0, -1], "transition_levels": [{"charges": "0/-1", "above_valence_band_eV": 0.81, "below_conduction_band_eV": 0.54}], "capture_of_a_carrier": {"charge_before": -1, "captures": "hole", "zero_phonon_line_eV": 0.81, "relaxation_energy_eV": 0.04, "mean_phonon_energy_meV": null, "huang_rhys_factor": null, "classical_barrier_to_nonradiative_capture_eV": null, "emission_peak_if_radiative_eV": 0.77, "emission_width_at_300_K_eV": 0.11}}, "structure": {"cell": {"a": 3.176, "c": 12.514}, "sites": [["Mo", "2b", 0, 0, 0.25], ["S", "4f", "1/3", "2/3", 0.1258]], "relaxed_in": "r²SCAN+rVV10", "starting_structure": "a calculated one from the Materials Project"}, "ground_state": {"method": "r²SCAN+rVV10", "program": "our DFT code", "energy_above_hull_meV_per_atom": 5, "magnetic_order": "none"}, "notes_on_the_results": {"notes": ["The perfect crystal gains by a distortion that a defect or a carrier set off in another calculation, so it is probably unstable at 0 K, and these numbers are for the undistorted form.", "VASP then relaxed the perfect cell and five of the defect's structures in HSE06, on the same lattice but without dispersion forces. The perfect cell's atoms moved by up to 0.02 Å, which gained 0.19 eV, and the defect's structures were given the same moves beforehand. The valence-band top is the perfect cell's highest level, moved by r²SCAN's step from its k-point to the true top. The gap of 1.35 eV is HSE06's by our DFT code on r²SCAN's structure, less the 0.09 eV by which relaxing narrowed it at the cell's k-point.", "With r²SCAN+rVV10, VASP also relaxed the states that are stable or nearly so in a larger supercell, of 114 atoms whose images lie 13.8 Å apart, and corrected them likewise. That changed their energies by +0.05 eV at +1, +0.03 eV at 0, +0.03 eV at −1 and +0.04 eV at −2. HSE06 wasn't run in that cell, and its energies at those charges are given the same changes.", "As the Fermi level rises through the gap, the defect's charge goes from 0 to −1. (0/−1) lies 0.81 eV above the valence-band top and 0.54 eV below the conduction-band bottom. No positive state was found to be stable in the gap (though the crossing (+1/0) lies only 0.20 eV inside the valence band).", "Counting from the valence-band top, the study from r²SCAN+rVV10's energies, in HSE06's gap of 1.44 eV on r²SCAN's structure, has (0/−1) at 0.81 eV.", "At a charge of 0, it has 4 S at 2.26 Å and 2 Mo at 2.60 Å, where Mo had 6 S at 2.39 Å, and lies 0.8 Å off the site. At a charge of −1, with one unpaired electron and 69% of the atoms' spin on two Mo, it has 4 S at 2.27 Å and 2 Mo at 2.59 Å, where Mo had 6 S at 2.39 Å, and lies 0.8 Å off the site.", "The defect's own relaxation in HSE06 gained 0.01 eV at +2, 0.06 eV at +1, 0.01 eV at 0, 0.01 eV at −1 and 0.01 eV at −2.", "At a charge of −1 the defect can capture a hole from the valence-band top, which frees 0.81 eV. The atoms then move, by 0.8 amu^½ Å in mass-weighted distance, and give 0.04 eV to phonons, so the emission peaks at 0.77 eV. They relax too little within the cell for the phonons' energy to be told from noise, but by a classical estimate the band is 0.11 eV wide at half its height at 300 K. As it came, that energy is 44 meV, for a Huang–Rhys factor of 1.0, which is only for information. The two states' parabolas cross 3.4 eV up, which is the classical barrier to capture without light. Any error in HSE06's gap passes into these energies. With so little relaxation the barrier can't be told from noise either. In our one test, HSE06 put the emission of C in GaN 0.6 eV too low.", "The remaining notes are on the crystal's structure and ground state.", "The crystal lies 5 meV per atom above another structure of this formula, a measured one (COD 1531960) in space group P6_3/mmc too but with its atoms arranged differently.", "At its size, the gap in r²SCAN+rVV10 is typically 20 to 40% too narrow, by our tests, and can be under half the real one."]}, "run_times": {"this_property": ["Our DFT code, r²SCAN single point, 2 runs (6 atoms): 3 s (98 k-points) and 3 s (432 k-points) on 4 vCPUs.", "Our DFT code, r²SCAN single point with band energies, 4 runs (6 atoms): from 3 s (98 k-points, bands at 6 k-points) to 6 s (243 k-points, bands at 4 k-points) on 4 vCPUs, summing to 18 s.", "Our DFT code, HSE06 single point with band energies (6 atoms, 243 k-points, bands at 3 k-points): 27 s on 16 vCPUs (AMD EPYC).", "Our DFT code, r²SCAN DFPT Γ-point phonons, permittivity and Born charges with their ground state (6 atoms, 243 k-points, 243-point k-mesh for the density and further k-points of its own for the field's response): 13 s on 16 vCPUs (AMD EPYC).", "pydefect, finite-size charge corrections, 25 runs: 2 to 4 s each on 4 vCPUs, summing to 77 s.", "Its runs, timed or not, include those on the perfect crystal, and the semilocal search for the defect's structures."]}}